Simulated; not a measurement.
{"formula": "Al2O3", "space_group": "Cmc2_1", "property": "refractive index and optical absorption", "method": {"name": "r²SCAN by independent particles, moved to HSE06's gap, without excitons, local fields, phonons or spin–orbit coupling", "program": "dft", "known_error": "In our tests on 54 crystals with direct gaps over 1.2 eV, it missed the refractive index measured below the gap by 3% on average, while Abbe numbers were about a quarter too high, and absorption near the edge was often only half the measured."}, "notes": ["The onsets share the error of HSE06's gap. In our tests on 19 crystals other than halides to which it gave over 6 eV, HSE06 missed the measured gap, mostly an edge of absorption, by 0.65 eV on average, and was usually too narrow.", "The remaining notes are on the crystal's structure and ground state.", "The gap in r²SCAN is typically 20 to 30% too narrow, by our tests."], "values": {"refractive_index_at_long_wavelengths": 1.53, "electronic_permittivity": 2.35, "refractive_index_at_589_nm": 1.54, "refractive_index_at_589_nm_by_polarisation": {"along a": 1.54, "along b": 1.54, "along c": 1.55}, "birefringence_at_long_wavelengths": 0.015, "birefringence_at_589_nm": 0.015, "abbe_number": 68, "onset_of_direct_absorption_at_1_per_μm_eV": 6.18, "onset_above_band_gap_eV": 0.12, "onset_of_direct_absorption_at_10_per_μm_eV": 7.8, "direct_absorption_at_589_nm_per_μm": 0, "efficiency_of_an_ideal_solar_cell_0.5_μm_thick_by_direct_absorption_percent": 0.0}, "measured": ["Measured on Al2O3 (phase not stated): electronic permittivity 3.1.", "Measured on Al2O3 (phase not stated): electronic permittivity 3.13.", "Measured on Al2O3 (phase not stated): electronic permittivity 3.13 (square of refractive index).", "Measured on Al2O3 (phase not stated): refractive index 1.76 (at 760 nm).", "Measured on Al2O3 (corundum, R-3c): refractive index 1.77 (single crystal, at 589 nm, in the basal plane, ruby).", "Measured on Al2O3 (phase not stated): refractive index 1.76 (at 630 nm, along c).", "Measured on Al2O3 (corundum, R-3c): refractive index 1.77 (298 K).", "Measured on Al2O3 (corundum, R-3c): refractive index 1.77 (at 589 nm, in the basal plane).", "Measured on Al2O3 (corundum, R-3c): refractive index 1.76 (at 589.3 nm, along c, 293 K).", "Measured on Al2O3 (phase not stated): refractive index 1.76 (at 500 nm, bulk).", "Measured on Al2O3 (sapphire, R-3c): refractive index 1.76 (single crystal, at 1000 nm, in the basal plane).", "Measured on Al2O3 (sapphire, R-3c): refractive index 1.77 (single crystal, at 500 nm, along c).", "Measured on Al2O3 (phase not stated): size of the birefringence 0.008.", "Measured on Al2O3 (corundum, R-3c): size of the birefringence 0.008 (ruby and sapphire varieties)."], "structure": {"cell": {"a": 9.671, "b": 5.511, "c": 4.93}, "sites": [["Al", "8b", 0.1681, 0.1606, 0], ["O", "4a", 0, 0.2188, 0.0574], ["O", "8b", 0.2211, 0.1198, 0.6559]], "relaxed_in": "r²SCAN", "starting_structure": "a calculated one from the Alexandria database"}, "ground_state": {"method": "r²SCAN", "program": "dft", "energy_above_hull_meV_per_atom": 98, "magnetic_order": "none"}, "notes_on_the_results": {"notes": ["Every transition is moved up by 1.09 eV, which makes the least direct gap 6.06 eV, as in HSE06. That is also its band gap.", "The transition across r²SCAN's least direct gap, at Γ, is weak: its Kane energy 2|p|²/m is 0.80 eV, as a mean over polarisations (0.00 along a, 2.4 along b and 0.00 along c). The first transition at that point whose mean Kane energy is 1 eV or more lies 1.45 eV higher.", "Some polarisation reaches 1 per μm at 6.09 eV, and at 7.34 eV all of them do, a spread of 1.26 eV. By axis, it is first reached at 7.34 eV along a, 6.09 eV along b and 6.22 eV along c.", "Up to 13 eV, the mean ε₂, smoothed by 0.1 eV, has a peak of 2.3 at 11.2 eV.", "The remaining notes are on the crystal's structure and ground state.", "The crystal lies 98 meV per atom above another structure of this formula, a measured one (COD 2300448) in space group R-3c."]}, "run_times": {"this_property": ["HSE06 single point with band energies (10 atoms, 48 k-points, bands at 4 k-points): 10 s on 16 vCPUs (AMD EPYC).", "r²SCAN single point with independent-particle optics (10 atoms, 120 k-points, 60-point k-mesh for the optics, 54 bands, k·p interpolation between the k-points): 24 s on 4 vCPUs (AMD EPYC).", "r²SCAN single point with independent-particle optics (10 atoms, 120 k-points, 1 k-point for the optics, 19 empty bands): 9 s on 4 vCPUs (AMD EPYC).", "Together these used 4.9 vCPU-minutes."]}}